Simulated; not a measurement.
{"formula": "CaZn2In", "space_group": "Fm-3m", "property": "Bader charges", "method": {"name": "r²SCAN, with Bader's analysis of the density", "program": "our DFT code", "known_error": "In our tests on over 100 crystals, our DFT code's and VASP's mean charges of an element differed by 0.01 e in the median, and by about 0.3 e at most, in perchlorates, where our DFT code's match a calculation with all the electrons."}, "notes": ["A Bader charge is not an oxidation state: in a salt it's usually smaller, and in an alloy it also counts how the atoms share the space.", "Our own script averages the atoms' charges, and gives any maximum of the density on a bond between two like atoms of a non-metal or metalloid to those atoms.", "Electrons between the atoms, as in an electride, count as an atom's unless the density has a maximum there."], "structure": {"cell": {"a": 6.866}, "sites": [["Ca", "4a", 0, 0, 0], ["Zn", "8c", 0.25, 0.25, 0.25], ["In", "4b", 0.5, 0.5, 0.5]], "relaxed_in": "r²SCAN", "starting_structure": "a calculated one from the Alexandria database"}, "values": {"mean_charges_e": {"Ca": 1.27, "Zn": -0.47, "In": -0.33}, "mean_basin_volumes_Å3": {"Ca": 13.5, "Zn": 21.0, "In": 25.4}}, "ground_state": {"method": "r²SCAN", "program": "our DFT code", "energy_above_hull_meV_per_atom": 140, "magnetic_order": "none"}, "run_times": {"this_property": ["Our DFT code, r²SCAN single point with Bader charges (4 atoms, 14×14×14 k-mesh): 10 s on 4 vCPUs (Intel Xeon)."]}}